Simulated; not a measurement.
{"film": "amorphous SiO₂ of low density", "gas": "Xe", "method": "Plane-wave PAW DFT in VASP 6.6.1, at Γ, in fixed periodic cells with one neutral molecule or atom of the gas. The learned potential PET-MAD-S 1.6, with D3, proposed the sites and paths, and chose the optimiser's steps. Any structure here was then relaxed on r²SCAN+rVV10's own forces, with a cutoff of 400 eV and VASP's standard PAW datasets for most non-metals. Those settings also gave the vibrations, and leave multiple bonds such as N₂'s about 1% too long. Energies are single points at those structures, with more accurate datasets and a cutoff of 600 eV, in r²SCAN+rVV10, rev-vdW-DF2, PBE0-D3(BJ) and r²SCAN. The last lacks long-range dispersion, and any of them may prefer another site or path than the first's. Spin is assumed to be absent. Energies have no zero-point or thermal term, unless they say so.", "cells": "The film is modelled by 5 periodic cells, with no surface, which were chosen from 12 for a low energy and a wide gap. Each was built from chosen groups, with no dangling bond, by Wooten, Winer and Weaire's bond switching on our own rough springs, at a chosen 1.8 g/cm³, so its chemistry is assumed, and a deposited film has more defects. The learned potential PET-MAD-S 1.6 then relaxed each, with or without a brief anneal, and kept whichever of 60 or more local disturbances lowered it, and r²SCAN+rVV10 relaxed it to zero stress. This case tried 5 of them, with their atoms relaxed again in VASP.", "check_against_measurements": "This case has no verdict of its own. r²SCAN+rVV10's medians, with zero-point energy, were compared with measurements by marks that were set beforehand. For He, Ne, H₂, O₂, Ar and N₂ in plain, melt-quenched amorphous SiO₂ they're 0.07 eV from silica glass's heats of solution on average, and five bind too strongly. That passes the mark of 0.1 eV, but is 64% of their mean size, so it shows little more than that they're small. SiO₂ of ordinary density that was built by bond switching does the same.", "known_errors": "These are in r²SCAN+rVV10, with percentages of the values' mean size. A case's cells scatter by 0.12 eV (33%) on average, as a standard deviation, so a median of five is itself rough. In cells of 22 films, nearly all of light elements, eight k-points, relaxing at the final settings, or single points in a second code (our DFT code) each moved the value by at most 0.006 eV (under 2%) on average, as did eight copies of the cell with one molecule, in the learned potential. A harder search from another seed found a site more than 0.05 eV lower in 1 of 30 cells, by 0.38 eV (57% of that one).", "film_alone": {"atoms_in_a_cell": {"Si": 36, "O": 72}, "density_g_per_cm3": 1.95, "median_gap_at_Γ_eV": {"r²SCAN+rVV10": 6.31, "rev-vdW-DF2": 5.48, "PBE0-D3(BJ)": 8.24, "r²SCAN": 6.42}}, "definitions": "A cell's energy of solution is that of moving one molecule or atom from the vacuum to the lowest site found in that cell, and is negative where it binds. The gas has to stay whole, with no new covalent bond, though it may bind to a metal's ion, and H₂O, NH₃, HF and H₂ to any cation. The potential relaxed it from dozens of starts in each cell, and r²SCAN+rVV10 from the lowest few of those. A real film also has rare sites that cells so small lack, which could hold the first of a gas more tightly. The gas's vibrations are harmonic, with the film held. One whose force constant is negative or under 0.05 eV/Å² is listed as soft, and is raised to that wherever it's used. The film's strain energy is that of its atoms as they stand, with the gas taken away, minus the relaxed film's. Two of the film's atoms count as bonded up to 0.33 Å beyond their covalent radii's sum, but not a metal to a metal, Si or Ge, nor two cations that only share an edge. A bond is listed as broken or made only if their distance also changes by more than 0.5 Å.", "cells_with_a_value": 5, "median_energy_of_solution_eV": {"r²SCAN+rVV10": -0.35, "rev-vdW-DF2": -0.33, "PBE0-D3(BJ)": -0.4, "r²SCAN": -0.1}, "methods_with_dispersion_agree": {"on_the_sign": true, "spread_eV": 0.07, "as_a_percent_of_r²SCAN+rVV10's": 20}, "r²SCAN+rVV10's_median_with_the_gas's_zero-point_energy_eV": -0.34, "by_cell": {"cell 1": {"energy_above_the_free_gas_eV": {"r²SCAN+rVV10": -0.4, "rev-vdW-DF2": -0.36, "PBE0-D3(BJ)": -0.44, "r²SCAN": -0.11}, "r²SCAN+rVV10": {"zero-point_energy_above_the_free_gas's_eV": 0.01, "gas's_wavenumbers_per_cm": [20, 30, 50], "nearest_contacts_Å": "Xe···O 3.61, Xe···O 3.66, Xe···O 3.74, Xe···O 3.83, Xe···O 3.84, Xe···O 3.84", "gas's_Bader_charge": 0.03, "from_its_centre_to_the_untouched_film's_nearest_atom_Å": 3.59, "film's_largest_move_Å": "O 0.02", "film's_strain_energy_eV": 0.0, "film's_bonds_changed": "none", "film's_atoms_within_4_Å_of_that_centre": "O -0.79 -0.34 3.51; O 3.27 -1.58 -0.44; O -3.07 -0.34 2.12; O 1.82 -2.07 -2.66; O -0.31 3.79 0.52; O 0.59 2.67 2.69; O 3.02 0.26 -2.36; O -2.10 2.57 2.09; Si 3.09 -1.33 -2.04; O -3.69 -1.39 -0.17; O -0.75 -2.39 -3.06; O 0.42 -3.77 -1.22; O 3.56 1.68 0.60; O 0.41 -2.59 3.02"}}, "cell 2": {"energy_above_the_free_gas_eV": {"r²SCAN+rVV10": -0.37, "rev-vdW-DF2": -0.36, "PBE0-D3(BJ)": -0.43, "r²SCAN": -0.11}, "r²SCAN+rVV10": {"zero-point_energy_above_the_free_gas's_eV": 0.0, "gas's_wavenumbers_per_cm": ["soft", 20, 30], "nearest_contacts_Å": "Xe···O 3.71, Xe···O 3.77, Xe···O 3.81, Xe···O 3.81, Xe···O 3.92, Xe···O 4.00", "gas's_Bader_charge": 0.02, "from_its_centre_to_the_untouched_film's_nearest_atom_Å": 3.7, "film's_largest_move_Å": "O 0.04", "film's_strain_energy_eV": 0.0, "film's_bonds_changed": "none", "film's_atoms_within_4_Å_of_that_centre": "O 1.54 0.87 -3.26; O -1.20 2.89 2.09; O 3.34 1.40 -1.18; O -2.70 -2.34 1.30; O 0.98 1.97 3.24; O 2.39 -3.03 -1.04"}}, "cell 3": {"energy_above_the_free_gas_eV": {"r²SCAN+rVV10": -0.35, "rev-vdW-DF2": -0.33, "PBE0-D3(BJ)": -0.4, "r²SCAN": -0.1}, "r²SCAN+rVV10": {"zero-point_energy_above_the_free_gas's_eV": 0.0, "gas's_wavenumbers_per_cm": [10, 20, 30], "nearest_contacts_Å": "Xe···O 3.74, Xe···O 3.77, Xe···O 3.84, Xe···O 3.86, Xe···O 3.87, Xe···O 3.88", "gas's_Bader_charge": 0.02, "from_its_centre_to_the_untouched_film's_nearest_atom_Å": 3.72, "film's_largest_move_Å": "O 0.02", "film's_strain_energy_eV": 0.0, "film's_bonds_changed": "none", "film's_atoms_within_4_Å_of_that_centre": "O -0.64 3.59 -0.80; O -1.98 2.89 1.41; O 2.33 -1.90 -2.38; O 3.72 -0.16 -1.03; O -0.20 -2.61 -2.85; O 1.91 3.30 -0.71"}}, "cell 4": {"energy_above_the_free_gas_eV": {"r²SCAN+rVV10": -0.32, "rev-vdW-DF2": -0.31, "PBE0-D3(BJ)": -0.37, "r²SCAN": -0.1}, "r²SCAN+rVV10": {"zero-point_energy_above_the_free_gas's_eV": 0.0, "gas's_wavenumbers_per_cm": [10, 20, 30], "nearest_contacts_Å": "Xe···O 3.76, Xe···O 3.83, Xe···O 3.87, Xe···O 3.88, Xe···O 3.95, Xe···O 3.96", "gas's_Bader_charge": 0.02, "from_its_centre_to_the_untouched_film's_nearest_atom_Å": 3.75, "film's_largest_move_Å": "O 0.01", "film's_strain_energy_eV": 0.0, "film's_bonds_changed": "none", "film's_atoms_within_4_Å_of_that_centre": "O -1.49 2.45 -2.43; O -1.21 0.10 -3.64; O 0.80 3.44 1.57; O -2.60 -1.53 2.43; O 2.48 3.03 -0.48; O -1.05 3.81 -0.19"}}, "cell 5": {"energy_above_the_free_gas_eV": {"r²SCAN+rVV10": -0.33, "rev-vdW-DF2": -0.33, "PBE0-D3(BJ)": -0.39, "r²SCAN": -0.08}, "r²SCAN+rVV10": {"zero-point_energy_above_the_free_gas's_eV": 0.0, "gas's_wavenumbers_per_cm": [10, 20, 40], "nearest_contacts_Å": "Xe···O 3.62, Xe···O 3.66, Xe···O 3.69, Xe···O 3.83, Xe···O 3.97, Xe···O 3.99", "gas's_Bader_charge": 0.02, "from_its_centre_to_the_untouched_film's_nearest_atom_Å": 3.6, "film's_largest_move_Å": "O 0.02", "film's_strain_energy_eV": 0.0, "film's_bonds_changed": "none", "film's_atoms_within_4_Å_of_that_centre": "O 3.62 0.06 0.10; O -2.34 0.19 -2.81; O -1.85 2.57 -1.91; O 1.36 -2.63 2.43; O 3.11 -1.85 -1.63; O 1.39 3.18 -1.96; O -1.48 3.69 0.32"}}}, "run_times": ["r²SCAN+rVV10 relaxation and vibrations of the free gas, in VASP (1 atoms): 48 s on 16 vCPUs (AMD EPYC).", "single points in r²SCAN+rVV10, then rev-vdW-DF2, then r²SCAN, then PBE0-D3(BJ), in VASP, 16 runs (1 to 109 atoms): 169 to 2,190 s each on 16 vCPUs (AMD EPYC, Intel Xeon).", "r²SCAN+rVV10 relaxation of the film alone, in VASP, 9 runs (108 atoms): 182 to 556 s each on 16 vCPUs (AMD EPYC, Intel Xeon).", "the search for sites and paths with the learned potential PET-MAD-S 1.6, 5 runs (109 atoms): 876 to 2,719 s each on 16 vCPUs (AMD EPYC, Intel Xeon).", "r²SCAN+rVV10 relaxation of the gas at a site, in VASP, 20 runs (109 atoms): 170 to 651 s each on 16 vCPUs (AMD EPYC, Intel Xeon).", "r²SCAN+rVV10 search for the saddle at a top, in VASP, 10 runs (109 atoms): 399 to 1,747 s each on 16 vCPUs (AMD EPYC, Intel Xeon).", "r²SCAN+rVV10 relaxations from both sides of the highest top, in VASP, 5 runs (109 atoms): 1,259 to 2,170 s each on 16 vCPUs (AMD EPYC, Intel Xeon).", "single points in r²SCAN+rVV10, in VASP, 10 runs (108 atoms): 240 to 481 s each on 16 vCPUs (AMD EPYC, Intel Xeon).", "r²SCAN+rVV10 vibrations of the gas in the held film, in VASP, 10 runs (109 atoms): 436 to 745 s each on 16 vCPUs (AMD EPYC, Intel Xeon)."]}